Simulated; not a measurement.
{"title": "Selective deposition: Hf(OiPr)₄ [tetraisopropoxohafnium] on a layer of the inhibitor AcOH [acetic acid] on bare Cu(111)", "layer": {"each_molecule_binds_by": "AcOH → C₂H₃O₂* + ½ H₂", "molecules_in_the_full_cell": 10, "molecules_per_nm2": 6.7, "note": "The layer is taken as given here, whether or not it would form and last at a process's temperature."}, "notation": "A star marks what is bound to the surface, and an inhibitor's group is written as its formula in square brackets.", "series": [{"series": "Selective deposition: Hf(OiPr)₄ [tetraisopropoxohafnium] on a layer of AcOH [acetic acid] on each surface", "what_changes": "the surface"}, {"series": "Selective deposition: each precursor on a layer of AcOH [acetic acid] on bare Cu(111)", "what_changes": "the precursor"}, {"series": "Selective deposition: Hf(OiPr)₄ [tetraisopropoxohafnium] on a layer of each inhibitor on bare Cu(111)", "what_changes": "the inhibitor"}], "method": {"slab": "The slab was cut from the bulk crystal, with 4 atomic layers. The lowest 2 are held at the bulk's places. Its pattern was then repeated in a wider cell. Learned potentials proposed the layer's packing. For this record DFT relaxed all but the 54 held atoms of the slab's 178 (Cu₁₀₈C₂₀H₃₀O₂₀), in a periodic cell of 13.08 by 13.08 Å at 120° (1.48 nm²) that is 32.5 Å high. Those atoms and that height are the full layer's.", "dft": "Plane-wave PAW DFT, with a cutoff of 540 eV (around which the plane waves fade out), a 2×2 mesh of k-points shifted from Γ by 0.5 and 0.5 of a step, Gaussian smearing of 0.2 eV and a dipole correction. Each gas is one molecule in a box, at the same cutoff. Structures were converged on r²SCAN+rVV10's own forces, to 0.05 eV/Å, or at worst 0.1, unless a doubt says otherwise, by our optimiser, in which a learned potential only chooses the next point. Each energy is then a single point with a search for lower electronic states, magnetic ones included. The values in optB88-vdW and rev-vdW-DF2 are such single points on r²SCAN+rVV10's structures, and not those methods' own minima or saddles. The values on a finer k-mesh are single points on the same structures.", "search": "The structures were proposed by the potential PET-MAD (PET-MAD-S 1.6, learned from r²SCAN without spin), with D3(BJ) added. For binding, the whole precursor was dropped on the layer from up to 24 starts, and the lowest were briefly annealed with the layer. A reaction's own start counts as bound too, unless the potential's way in to it has a hump that would hinder it. A lower start behind such a hump is noted, or listed as a reaction if it binds by over 1.8 eV. Each search's energies count from the lowest, in DFT, of a few forms of the layer alone, among them any lower one that it had itself made. These reactions were searched, unless a note says otherwise: the sort that is fastest on the clean face and up to two others, at the roomiest places that the layer leaves, and the likeliest of a few sorts of attack on the inhibitor. For each, the precursor was lowered into the layer from up to 24 starts, held with its bonds half made, and annealed. The lowest structures were climbed to saddles, or scanned along those bonds. Where the top was low, the precursor was also drawn back out by stages, to look for a higher point on its way in. DFT then converged the best path's top and its products, but didn't follow the path between them. A saddle has a negative curvature in DFT along the reacting bonds, and may have soft unstable motions besides. Where none was reached, the top is a structure that springs held, without the springs' energy, which can lie above or below the true saddle. Where the way in has a top too, the values are for the one whose free energy at 500 K is estimated to be higher, and each rate takes whichever is higher by its own method and temperature. One search or more was repeated with springs that keep the face's reacting atoms or the attacked inhibitor in place, as its first path had strayed. That can also bar a real path, such as one that pulls an atom out of the face. A second learned potential also annealed some of the best structures, and its structure is used where DFT found that clearly lower. A lower pose or path, or another reaction altogether, may exist.", "states": "All of these are r²SCAN+rVV10's, unless a key names another method. An atom's number is its place in the cell, and a bonded neighbour is any atom within about 1.3 times the sum of the covalent radii, which at a saddle can be a mere contact. Energies count from the surface before the step, with any arriving gas far away. Atoms' moments are Hirshfeld's. The dipole is the whole cell's, and is positive where its positive end is on top. The room above a site is the mean distance to the inhibitors' nearest heavy atom from points 1.5, 3 and 4.5 Å above it, each counted up to 6 Å. Positions are those of the precursor and the atoms that hold it, with the vacuum along +z.", "rates": "Rates are by transition-state theory, from each named method's energies on r²SCAN+rVV10's structures, with a value for each temperature. The spread is the range of the methods' logarithms. rev-vdW-DF2 and optB88-vdW are close kin, so their agreement shows little. Gases are ideal, with their translation, rigid rotation, symmetry number and spin. Estimated vibrations come from a rule of ours, which turns a gas's rigid motions into soft vibrations and is fitted to calculated ones, so their prefactors are only typical ones. On 919 calculated states, most of them outside that fit, it misses the free energy's thermal part by 12% on average (about 13-fold in a rate at 280 °C), and by far more with bulky ligands, so it's shifted to match a like calculated state where there is one. For a bulky precursor that is bonded or reacting on an insulator's layer, that shift instead comes from fits of ours to how tightly its structure is held, made on about 4,000 calculated states. With each face left out in turn, they miss those states' thermal part by 5% on average (about threefold in a rate at 250 °C). They're less sure in the most crowded states, and at a top that is no saddle. On a conductor's layer the same fits are used, and are less sure, since they were made on insulators. They're corrected there by half of their mean miss on the clean face, for that precursor or else for others. Every site is taken to cover 0.2 nm², to match the calculated one, to ignore its neighbours and to trap each molecule that strikes it while it's empty. Desorption follows from that by detailed balance. “At once” marks a constant over kT/h, about 10¹³ s⁻¹, where this theory fails and no spread is given. A reaction's rate is how fast an unreacted site is converted for good, if that were its only reaction. A product can fall back until its by-product leaves, or until a further step uses it up, which is assumed to take a second. Only the time that a site spends unreacted is counted, so a rate can exceed that step's. An H atom that splits off an arriving molecule on a metal is assumed not to return. The rate includes the wait for a molecule, so it can't exceed the collisions, and methods that all reach that limit may still differ on the barrier. Tunnelling, other conformers and a weakly bound molecule's free gliding are left out, so the spread isn't the whole error. These are single steps on an ideal face, and not rates of growth."}, "known_errors": ["This method's transition states missed our check against measurements: r²SCAN+rVV10 put 18 of 19, mostly of small molecules on silicon and metals, lower against the gas than experiments do, and was off by 0.38 eV on average (76% of their mean size, or 3.7 decades in a rate at 250 °C), and rev-vdW-DF2 by 0.30 eV (59%). A second check judged r²SCAN+rVV10's mean errors by pass marks that we fixed beforehand. Its measurements are mostly of small molecules, and its desorptions mostly of weakly bound ones, near 200 K. The 55 free-energy barriers to desorption from metals were 22% off, mostly too high, which passes, but is no better than guessing one value for all (rev-vdW-DF2 was 30% off, mostly too low, and misses). Without Au and Ag r²SCAN+rVV10's error is 32%, which would miss. The 31 on bare oxides and graphite were 18% off, which passes (rev-vdW-DF2 was 29% off, and misses). The 20 prefactors of desorption were 1.5 decades off, mostly too high, which only just passes, but is no better than guessing one value for all. The 16 free-energy barriers to a first reaction on metals were 26% off, mostly too low, which misses (rev-vdW-DF2 was 26% off, mostly too low, and misses). The 14 free-energy barriers to a layer's decomposition on metals were 51% off, mostly too high, which misses, and is no better than guessing one value for all (rev-vdW-DF2 was 50% off, and misses). The worst was four times too high, in a perfect layer that left its fragments no free site, and 3 more layers gave no value. The 10 chances that a precursor reacts at a collision were 4.2 decades off, too high in 8, which misses, and is no better than guessing one value for all (rev-vdW-DF2 was 4.0 decades off, too high in 8, and misses). About half of those references are our estimates from the dose that saturates a face, whereas the calculation is for its best site. The 12 chances that H₂ or CH₄ reacts at a collision with a metal were 1.6 decades off, too high in 12, which passes (rev-vdW-DF2 was 1.0 decades off, too high in 10, and passes). The 43 full layers' densities were 27% off, which misses. On metals the outcome was right for 42 of 43 molecules that react on heating, and 18 of 27 that leave whole, which misses. Another 5 of its slowest cases hadn't ended. No rate was checked for a precursor of Mo, Ru or Hf, on a native oxide, or for any precursor on a layer.", "The layer is one packing in a small periodic cell, on an ideal slab, and a missing molecule repeats in every cell. A real layer has a range of gaps, and boundaries and dirt, and can spread aside to make room. A co-reactant can also change it, as by hydrolysing a silane's remaining ligands. So these numbers don't say whether a real film grows. No barrier in a layer has been checked against a measurement.", "Forty cases on layers were searched again, from another seed and with twice the effort. In r²SCAN+rVV10, 76 bound states moved by 0.06 eV on average (5% of the binding), and three were lower by 0.2 to 0.9 eV. 126 reactions' tops moved by 0.15 eV (13% of their mean distance from the gas's level): 12 were lower by 0.2 to 1.3 eV, and 14 higher by 0.2 to 1.0. So the fastest rate at 250 °C moved over a hundredfold on 17 of 75 faces. Both searches share their potentials and their rules for sites, and can miss the same path.", "Outside the rates, energies are electronic ones, extrapolated to no smearing, with no zero-point, thermal or entropy terms and no spin–orbit coupling. They hold for this slab and coverage, and the slab's size wasn't varied for this case.", "These are calculated steps on ideal slabs, and no forecast of whether or where a film grows, even where the methods agree. A rule that we built on such steps called 22 of 50 published cases of selective deposition rightly (44%), where always saying “no selectivity” gets 25."], "on_the_full_layer": {"the_layer_alone": {"room_above_the_roomiest_site_Å": 1.8, "work_function_eV": 3.41, "dipole_e_Å": 1.24}, "binding": {"value": {"quantity": "adsorption energy of the whole precursor, which is negative where it binds", "eV": {"r²SCAN+rVV10": -0.82, "optB88-vdW": -1.07, "rev-vdW-DF2": -0.67, "r²SCAN+rVV10 on a finer k-mesh": -0.82}, "agreement": "The slab's 3 methods with dispersion agree on the sign, and span 0.40 eV, or 49% of r²SCAN+rVV10's value."}, "held_by": "no bond or hydrogen bond, going by distances", "shortest_distances_Å": {"its H to an inhibitor's H": 2.11}, "height_of_its_Hf_above_the_undisturbed_layer's_highest_heavy_atom_Å": 3.6, "bader_charge_of_the_bound_molecule_e": 0.01}, "reactions": [{"sort": "scission of its Hf–OiPr bond", "equation": "Hf(OiPr)₄ → Hf(OiPr)₃* + OiPr*"}, {"sort": "scission of one of its C–H bonds", "equation": "Hf(OiPr)₄ → C₁₂H₂₇HfO₄* + H*, by C–H scission", "outcome": "DFT converged a saddle, which in the learned potential leads from the whole precursor to the products.", "doubts": ["Some of these results are doubtful; see the notes after them."], "values": [{"quantity": "energy of the saddle, from the layer and the gas apart", "eV": {"r²SCAN+rVV10": 1.93, "optB88-vdW": 1.9, "rev-vdW-DF2": 2.32, "r²SCAN+rVV10 on a finer k-mesh": 1.91}, "agreement": "The slab's 3 methods with dispersion agree on the sign, and span 0.42 eV, or 22% of r²SCAN+rVV10's value."}, {"quantity": "barrier, from the bound precursor to the saddle", "eV": {"r²SCAN+rVV10": 2.75, "optB88-vdW": 2.98, "rev-vdW-DF2": 3.0, "r²SCAN+rVV10 on a finer k-mesh": 2.74}, "agreement": "The slab's 3 methods with dispersion span 0.25 eV, or 9% of r²SCAN+rVV10's value."}, {"quantity": "that top less the same reaction's on the clean face, each from its own reactants apart, in its own cell and at its own best site, which needn't be the same one", "eV": {"r²SCAN+rVV10": 2.95, "optB88-vdW": 2.6, "rev-vdW-DF2": 2.72}, "agreement": "The slab's 3 methods with dispersion agree on the sign, and span 0.35 eV, or 12% of r²SCAN+rVV10's value."}, {"quantity": "reaction energy with all the products on the surface, from the layer and the gas apart", "eV": {"r²SCAN+rVV10": 1.23, "optB88-vdW": 1.07, "rev-vdW-DF2": 1.43, "r²SCAN+rVV10 on a finer k-mesh": 1.21}, "agreement": "The slab's 3 methods with dispersion agree on the sign, and span 0.36 eV, or 29% of r²SCAN+rVV10's value."}], "states": [{"state": "the reaction's top", "energy_eV": 1.93, "lengths_Å": {"C192–H198": 1.94, "H198–Cu96": 2.0, "C192–Cu101": 3.54}, "height_of_its_Hf_above_the_undisturbed_layer's_highest_heavy_atom_Å": 1.7, "bonded_neighbours_Å": {"Cu96": "9 Cu at 2.43 to 2.54", "Cu101": "O111 2.12, 9 Cu at 2.41 to 2.62", "C192": "O194 1.31, C191 1.47, C193 1.49", "H198": "none"}, "bader_charges_e": {"Cu96": 0.1, "Cu101": 0.28, "C192": 0.69, "H198": -0.24}, "work_function_eV": 2.67, "dipole_e_Å": 1.85}, {"state": "the products on the surface", "energy_eV": 1.23, "lengths_Å": {"C192–H198": 3.62, "H198–Cu96": 1.68, "C192–Cu101": 4.86}, "height_of_its_Hf_above_the_undisturbed_layer's_highest_heavy_atom_Å": 3.2, "bonded_neighbours_Å": {"Cu96": "H198 1.68, 9 Cu at 2.45 to 2.52", "Cu101": "H198 1.75, O111 2.19, 9 Cu at 2.46 to 2.56", "C192": "O194 1.29, C191 1.46, C193 1.46", "H198": "Cu96 1.68, Cu97 1.71, Cu101 1.75"}, "bader_charges_e": {"Cu96": 0.12, "Cu101": 0.27, "C192": 0.73, "H198": -0.29}, "work_function_eV": 2.23, "dipole_e_Å": 2.21}], "positions_Å": {"the reaction's top": "Cu96 -1.41 10.04 12.15; Cu101 0.71 8.85 12.27; Hf179 0.71 8.54 17.96; C180 4.02 10.48 19.49; C181 2.53 10.66 19.70; C182 2.08 12.10 19.51; O183 1.83 9.83 18.80; H184 4.59 11.06 20.23; H185 4.30 10.83 18.49; H186 4.30 9.43 19.58; H187 2.27 10.33 20.72; H188 2.33 12.43 18.50; H189 2.58 12.76 20.22; H190 1.00 12.19 19.65; C191 -1.60 10.01 15.44; C192 -0.13 10.04 15.49; C193 0.62 11.30 15.75; O194 0.41 8.97 16.02; H195 -1.96 9.05 15.08; H196 -2.03 10.80 14.85; H197 -1.95 10.12 16.49; H198 0.02 10.01 13.55; H199 0.32 12.11 15.11; H200 1.69 11.12 15.68; H201 0.39 11.58 16.80; C202 -2.94 7.93 19.84; C203 -2.29 9.15 19.20; C204 -2.17 10.33 20.15; O205 -1.01 8.80 18.72; H206 -2.36 7.62 20.72; H207 -2.98 7.11 19.13; H208 -3.96 8.17 20.16; H209 -2.90 9.45 18.34; H210 -1.57 10.05 21.02; H211 -1.69 11.17 19.65; H212 -3.15 10.65 20.50; C213 0.18 5.05 19.67; C214 1.50 5.77 19.42; C215 2.07 6.38 20.69; O216 1.32 6.78 18.45; H217 -0.19 4.62 18.74; H218 -0.56 5.76 20.04; H219 0.30 4.25 20.40; H220 2.23 5.05 19.02; H221 2.99 6.92 20.48; H222 2.27 5.62 21.44; H223 1.35 7.09 21.12"}, "notes_on_the_results": {"doubts": ["Its product has a HfC₁₂H₂₇O₄ with no bond to the face or the layer. Whether that would stay wasn't calculated.", "The search moved inhibitors by up to 2.6 Å across the face, and the energies include that. No barrier to those moves was calculated, so the layer may block more than this shows."]}}, {"sort": "an attack at the O that anchors the inhibitor, with a ligand going to the face's Cu", "equation": "[C₂H₃O₂]* + Hf(OiPr)₄ → OiPr* + [C₂H₃O₂]Hf(OiPr)₃*"}], "rates": {"celsius": [150, 250, 350], "gas_pressure_Pa": 10, "log10_collisions_with_a_site_per_second": [4.1, 4.1, 4.0], "the_whole_molecule": {"vibrations": "estimated", "entropy_of_adsorption_J_per_mol_K_at_250_C_and_1_bar": -230, "desorption": {"log10_prefactor_per_second_at_250_C": 19.9, "arrhenius_activation_energy_eV_at_250_C": {"r²SCAN+rVV10": 0.71, "optB88-vdW": 0.96}, "log10_rate_constant_per_second": {"r²SCAN+rVV10": [11.4, 13.0, "at once"], "rev-vdW-DF2": ["at once", "at once", "at once"], "optB88-vdW": [8.4, 10.6, 12.1]}}, "log10_share_of_sites_taken_if_it_did_not_react": {"r²SCAN+rVV10": [-7.3, -9.0, -10.1], "rev-vdW-DF2": [-9.1, -10.4, -11.3], "optB88-vdW": [-4.3, -6.6, -8.1], "spread": [4.8, 3.8, 3.2]}}, "reactions": [{"equation": "Hf(OiPr)₄ → Hf(OiPr)₃* + OiPr*"}, {"equation": "Hf(OiPr)₄ → C₁₂H₂₇HfO₄* + H*, by C–H scission", "note": "By r²SCAN+rVV10 at 150 °C its H could return within a second, so its rate holds only if that H is carried off.", "vibrations": "estimated", "over_its_transition_state_from_the_bound_molecule": {"log10_prefactor_per_second_at_250_C": 11.4, "arrhenius_activation_energy_eV_at_250_C": {"r²SCAN+rVV10": 2.58, "rev-vdW-DF2": 2.83, "optB88-vdW": 2.81}, "log10_rate_constant_per_second": {"r²SCAN+rVV10": [-19.4, -13.5, -9.5], "rev-vdW-DF2": [-22.3, -15.9, -11.5], "optB88-vdW": [-22.1, -15.7, -11.3], "spread": [2.9, 2.4, 2.0]}}, "log10_reverse_rate_constant_per_second": {"r²SCAN+rVV10": [4.1, 5.6, 6.7], "rev-vdW-DF2": [1.8, 3.8, 5.2], "optB88-vdW": [2.6, 4.4, 5.6], "spread": [2.3, 1.8, 1.5]}, "log10_chance_that_a_colliding_molecule_reacts_before_it_leaves": {"r²SCAN+rVV10": [-30.8, -26.5, -23.6], "rev-vdW-DF2": [-35.5, -30.4, -26.8], "optB88-vdW": [-30.5, -26.3, -23.4], "spread": [5.0, 4.1, 3.4]}, "log10_rate_per_site_per_second_if_it_were_the_only_reaction": {"r²SCAN+rVV10": [-26.7, -22.5, -19.6], "rev-vdW-DF2": [-31.4, -26.3, -22.8], "optB88-vdW": [-26.4, -22.3, -19.4], "spread": [5.0, 4.0, 3.4]}}, {"equation": "[C₂H₃O₂]* + Hf(OiPr)₄ → OiPr* + [C₂H₃O₂]Hf(OiPr)₃*, where the inhibitor's group is in square brackets", "vibrations": "estimated", "over_its_transition_state_from_the_bound_molecule": {"log10_prefactor_per_second_at_250_C": 10.2, "log10_rate_constant_per_second": {"r²SCAN+rVV10": [-20.2, -14.4, -10.5], "rev-vdW-DF2": [-25.1, -18.4, -13.8], "optB88-vdW": [-23.9, -17.4, -13.0], "spread": [4.9, 4.0, 3.3]}}, "log10_rate_per_site_per_second_if_it_were_the_only_reaction": {"r²SCAN+rVV10": [-27.5, -23.4, -20.6], "rev-vdW-DF2": [-34.2, -28.8, -25.1], "optB88-vdW": [-28.3, -24.0, -21.1], "spread": [6.7, 5.4, 4.5]}}]}}, "on_the_layer_with_one_molecule_missing": {"the_layer_alone": {"room_above_the_roomiest_site_Å": 2.8, "work_function_eV": 3.36, "dipole_e_Å": 1.28}, "binding": {"value": {"quantity": "adsorption energy of the whole precursor, which is negative where it binds", "eV": {"r²SCAN+rVV10": -0.9, "optB88-vdW": -1.13, "rev-vdW-DF2": -0.72, "r²SCAN+rVV10 on a finer k-mesh": -0.9}, "agreement": "The slab's 3 methods with dispersion agree on the sign, and span 0.41 eV, or 46% of r²SCAN+rVV10's value."}, "held_by": "no bond or hydrogen bond, going by distances", "shortest_distances_Å": {"its Hf to an inhibitor's H": 3.29}, "height_of_its_Hf_above_the_undisturbed_layer's_highest_heavy_atom_Å": 3.3, "bader_charge_of_the_bound_molecule_e": 0.01}, "reactions": [{"sort": "scission of its Hf–OiPr bond", "equation": "Hf(OiPr)₄ → Hf(OiPr)₃* + OiPr*"}, {"sort": "scission of one of its C–H bonds", "equation": "Hf(OiPr)₄ → C₁₂H₂₇HfO₄* + H*, by C–H scission", "outcome": "DFT converged a saddle, which in the learned potential leads from the whole precursor to the products.", "doubts": ["Some of these results are doubtful; see the notes after them."], "values": [{"quantity": "energy of the saddle, from the layer and the gas apart", "eV": {"r²SCAN+rVV10": -0.22, "optB88-vdW": -0.2, "rev-vdW-DF2": 0.31, "r²SCAN+rVV10 on a finer k-mesh": -0.24}, "agreement": "The slab's 3 methods with dispersion disagree on the sign, and span 0.53 eV, or 241% of r²SCAN+rVV10's value."}, {"quantity": "barrier, from the bound precursor to the saddle", "eV": {"r²SCAN+rVV10": 0.69, "optB88-vdW": 0.93, "rev-vdW-DF2": 1.03, "r²SCAN+rVV10 on a finer k-mesh": 0.66}, "agreement": "The slab's 3 methods with dispersion span 0.34 eV, or 49% of r²SCAN+rVV10's value."}, {"quantity": "that top less the same reaction's on the clean face, each from its own reactants apart, in its own cell and at its own best site, which needn't be the same one", "eV": {"r²SCAN+rVV10": 0.81, "optB88-vdW": 0.49, "rev-vdW-DF2": 0.71}, "agreement": "The slab's 3 methods with dispersion agree on the sign, and span 0.32 eV, or 40% of r²SCAN+rVV10's value."}, {"quantity": "reaction energy with all the products on the surface, from the layer and the gas apart", "eV": {"r²SCAN+rVV10": -0.87, "optB88-vdW": -0.81, "rev-vdW-DF2": -0.3, "r²SCAN+rVV10 on a finer k-mesh": -0.89}, "agreement": "The slab's 3 methods with dispersion agree on the sign, and span 0.57 eV, or 66% of r²SCAN+rVV10's value."}], "states": [{"state": "the reaction's top", "energy_eV": -0.22, "lengths_Å": {"C185–H191": 1.61, "H191–Cu103": 2.3, "C185–Cu83": 3.13}, "height_of_its_Hf_above_the_undisturbed_layer's_highest_heavy_atom_Å": 0.9, "bonded_neighbours_Å": {"Cu83": "H191 1.68, 9 Cu at 2.45 to 2.56", "Cu103": "9 Cu at 2.45 to 2.54", "C185": "O187 1.28, C186 1.50, C184 1.50", "H191": "Cu83 1.68"}, "bader_charges_e": {"Cu83": 0.07, "Cu103": 0.07, "C185": 0.82, "H191": -0.2}, "work_function_eV": 3.95, "dipole_e_Å": 0.8}, {"state": "the products on the surface", "energy_eV": -0.87, "lengths_Å": {"C185–H191": 2.96, "H191–Cu103": 1.7, "C185–Cu83": 3.93}, "height_of_its_Hf_above_the_undisturbed_layer's_highest_heavy_atom_Å": 1.1, "bonded_neighbours_Å": {"Cu83": "H191 1.70, 9 Cu at 2.45 to 2.54", "Cu103": "H191 1.70, 9 Cu at 2.45 to 2.56", "C185": "O187 1.23, C186 1.48, C184 1.49", "H191": "Cu103 1.70, Cu83 1.70, Cu98 1.73"}, "bader_charges_e": {"Cu83": 0.1, "Cu103": 0.12, "C185": 0.97, "H191": -0.3}, "work_function_eV": 3.59, "dipole_e_Å": 1.1}], "notes_on_the_results": {"doubts": ["The search moved inhibitors by up to 2.4 Å across the face, and the energies include that. No barrier to those moves was calculated, so the layer may block more than this shows."]}}, {"sort": "an attack at the O that anchors the inhibitor, with a ligand going to the face's Cu", "equation": "[C₂H₃O₂]* + Hf(OiPr)₄ → OiPr* + [C₂H₃O₂]Hf(OiPr)₃*", "outcome": "DFT converged a saddle. On the way in between the inhibitors, the potential found no hump that lay above both its own top of the reaction and a level 1.1 eV under the gas.", "doubts": ["Some of these results are doubtful; see the notes after them."], "values": [{"quantity": "energy of the saddle, from the layer and the gas apart", "eV": {"r²SCAN+rVV10": -0.33, "optB88-vdW": -0.26, "rev-vdW-DF2": 0.31, "r²SCAN+rVV10 on a finer k-mesh": -0.33}, "agreement": "The slab's 3 methods with dispersion disagree on the sign, and span 0.64 eV, or 194% of r²SCAN+rVV10's value."}, {"quantity": "barrier, from the bound precursor to the saddle", "eV": {"r²SCAN+rVV10": 0.57, "optB88-vdW": 0.88, "rev-vdW-DF2": 1.02, "r²SCAN+rVV10 on a finer k-mesh": 0.56}, "agreement": "The slab's 3 methods with dispersion span 0.45 eV, or 79% of r²SCAN+rVV10's value."}, {"quantity": "reaction energy with all the products on the surface, from the layer and the gas apart", "eV": {"r²SCAN+rVV10": -1.04, "optB88-vdW": -1.05, "rev-vdW-DF2": -0.52, "r²SCAN+rVV10 on a finer k-mesh": -1.06}, "agreement": "The slab's 3 methods with dispersion agree on the sign, and span 0.53 eV, or 51% of r²SCAN+rVV10's value."}], "states": [{"state": "the reaction's top", "energy_eV": -0.33, "lengths_Å": {"Hf172–O133": 2.11, "Hf172–O176": 3.07, "O176–Cu83": 1.96}, "height_of_its_Hf_above_the_undisturbed_layer's_highest_heavy_atom_Å": 0.6, "bonded_neighbours_Å": {"Cu83": "O176 1.96, 9 Cu at 2.48 to 2.72", "O133": "C131 1.26, Hf172 2.11", "Hf172": "O198 1.93, O187 1.96, O209 1.98, O133 2.11, O139 2.14", "O176": "C174 1.40, Cu83 1.96"}, "bader_charges_e": {"Cu83": 0.27, "O133": -1.3, "Hf172": 2.72, "O176": -1.14}, "work_function_eV": 3.44, "dipole_e_Å": 1.22}, {"state": "the products on the surface", "energy_eV": -1.04, "lengths_Å": {"Hf172–O133": 2.18, "Hf172–O176": 6.02, "O176–Cu83": 2.01}, "height_of_its_Hf_above_the_undisturbed_layer's_highest_heavy_atom_Å": 1.5, "bonded_neighbours_Å": {"O133": "C131 1.25, Hf172 2.18", "Hf172": "O209 1.93, O187 1.93, O198 1.93, O139 2.10, O133 2.18", "O176": "C174 1.45, Cu103 1.96, Cu83 2.01, Cu86 2.03"}, "bader_charges_e": {"Cu83": 0.22, "O133": -1.29, "Hf172": 2.69, "O176": -1.13}, "work_function_eV": 3.53, "dipole_e_Å": 1.15}], "notes_on_the_results": {"doubts": ["Its saddle wasn't followed down to the reactants and the products."]}}], "rates": {"celsius": [150, 250, 350], "gas_pressure_Pa": 10, "log10_collisions_with_a_site_per_second": [4.1, 4.1, 4.0], "the_whole_molecule": {"vibrations": "estimated", "entropy_of_adsorption_J_per_mol_K_at_250_C_and_1_bar": -230, "desorption": {"log10_prefactor_per_second_at_250_C": 19.9, "arrhenius_activation_energy_eV_at_250_C": {"r²SCAN+rVV10": 0.79, "optB88-vdW": 1.02}, "log10_rate_constant_per_second": {"r²SCAN+rVV10": [10.4, 12.2, "at once"], "rev-vdW-DF2": [12.7, "at once", "at once"], "optB88-vdW": [7.7, 10.1, 11.6], "spread": [5.0, null, null]}}, "log10_share_of_sites_taken_if_it_did_not_react": {"r²SCAN+rVV10": [-6.3, -8.2, -9.4], "rev-vdW-DF2": [-8.6, -10.0, -11.0], "optB88-vdW": [-3.6, -6.0, -7.6], "spread": [5.0, 4.0, 3.4]}}, "reactions": [{"equation": "Hf(OiPr)₄ → Hf(OiPr)₃* + OiPr*"}, {"equation": "Hf(OiPr)₄ → C₁₂H₂₇HfO₄* + H*, by C–H scission", "note": "By r²SCAN+rVV10 at 150 °C its H could return within a second, so its rate holds only if that H is carried off.", "vibrations": "estimated", "over_its_transition_state_from_the_bound_molecule": {"log10_prefactor_per_second_at_250_C": 9.9, "arrhenius_activation_energy_eV_at_250_C": {"r²SCAN+rVV10": 0.53, "rev-vdW-DF2": 0.87, "optB88-vdW": 0.77}, "log10_rate_constant_per_second": {"r²SCAN+rVV10": [3.6, 4.8, 5.6], "rev-vdW-DF2": [-0.5, 1.5, 2.9], "optB88-vdW": [0.7, 2.5, 3.7], "spread": [4.1, 3.3, 2.7]}}, "log10_reverse_rate_constant_per_second": {"r²SCAN+rVV10": [4.7, 6.1, 7.0], "rev-vdW-DF2": [5.1, 6.4, 7.3], "optB88-vdW": [5.1, 6.4, 7.3], "spread": [0.4, 0.3, 0.3]}, "log10_chance_that_a_colliding_molecule_reacts_before_it_leaves": {"r²SCAN+rVV10": [-6.8, -7.5, -7.8], "rev-vdW-DF2": [-13.1, -12.6, -12.1], "optB88-vdW": [-7.0, -7.6, -8.0], "spread": [6.3, 5.1, 4.3]}, "log10_rate_per_site_per_second_if_it_were_the_only_reaction": {"r²SCAN+rVV10": [-2.7, -3.4, -3.8], "rev-vdW-DF2": [-9.0, -8.5, -8.1], "optB88-vdW": [-2.9, -3.6, -3.9], "spread": [6.3, 5.1, 4.3]}}, {"equation": "[C₂H₃O₂]* + Hf(OiPr)₄ → OiPr* + [C₂H₃O₂]Hf(OiPr)₃*, where the inhibitor's group is in square brackets", "note": "By r²SCAN+rVV10 at 150 °C its product mostly falls back, so its rate rests on the assumed further step, and would be higher if that is quicker.", "vibrations": "estimated", "over_its_transition_state_from_the_bound_molecule": {"log10_prefactor_per_second_at_250_C": 9.3, "log10_rate_constant_per_second": {"r²SCAN+rVV10": [3.1, 4.2, 5.1], "rev-vdW-DF2": [-2.3, -0.1, 1.5], "optB88-vdW": [-0.5, 1.4, 2.6], "spread": [5.4, 4.3, 3.6]}}, "log10_rate_per_site_per_second_if_it_were_the_only_reaction": {"r²SCAN+rVV10": [-6.3, -8.6, -10.1], "rev-vdW-DF2": [-12.5, -13.6, -14.3], "optB88-vdW": [-6.2, -8.5, -10.0], "spread": [6.3, 5.1, 4.3]}}]}}, "run_times": ["annealing of the layer with the learned potential PET-MAD and D3(BJ), 2 runs (171 to 178 atoms): 677 to 1,304 s each on 16 vCPUs (AMD EPYC).", "search for the precursor's poses on the layer with the learned potential PET-MAD and D3(BJ), 2 runs (216 to 223 atoms): 1,230 to 2,074 s each on 16 vCPUs (AMD EPYC).", "search for the precursor's reaction in the layer with the learned potential PET-MAD and D3(BJ), 7 runs (216 to 223 atoms): 3,467 to 6,837 s each on 16 vCPUs (AMD EPYC, Intel Xeon).", "r²SCAN+rVV10 relaxation of a molecule in the DFT code, with the learned potential PET-MAD choosing the steps (45 atoms): 133 s on 16 vCPUs (AMD EPYC).", "r²SCAN+rVV10 single point of a molecule in the DFT code, with a search for lower electronic states, 2 runs (45 atoms): 63 to 87 s each on 16 vCPUs (AMD EPYC).", "r²SCAN+rVV10 relaxation, with the learned potential PET-MAD choosing the steps, 24 runs (171 to 223 atoms): 133 to 4,933 s each on 16 vCPUs (AMD EPYC, Intel Xeon).", "anneals by molecular dynamics, and relaxations with a learned potential, and not DFT, 14 runs (216 to 223 atoms): 113 to 225 s each on one shared H100.", "r²SCAN+rVV10 single point, with a search for lower electronic states, 4 runs (171 to 223 atoms): 1,613 to 6,087 s each on 16 vCPUs (AMD EPYC, Intel Xeon).", "r²SCAN+rVV10 search for a saddle in the DFT code, with the learned potential PET-MAD choosing the steps, 12 runs (216 to 223 atoms): 527 to 5,929 s each on 16 vCPUs (AMD EPYC, Intel Xeon).", "a run of the DFT code that needed more memory, 37 runs (216 to 223 atoms): 447 to 5,416 s each on 16 vCPUs (AMD EPYC, Intel Xeon).", "r²SCAN+rVV10 single point, with a search for lower electronic states, 16 runs (216 to 223 atoms): 863 to 5,157 s each on 32 vCPUs (AMD EPYC, Intel Xeon).", "r²SCAN+rVV10 relaxation, with the learned potential PET-MAD choosing the steps (223 atoms): 847 s on 32 vCPUs (AMD EPYC).", "rev-vdW-DF2 single point, with a search for lower electronic states, 3 runs (171 to 223 atoms): 655 to 8,357 s each on 16 vCPUs (AMD EPYC, Intel Xeon).", "optB88-vdW single point, with a search for lower electronic states, 2 runs (171 to 178 atoms): 840 to 1,499 s each on 16 vCPUs (AMD EPYC, Intel Xeon).", "r²SCAN+rVV10 single point, with a search for lower electronic states, 13 runs (171 to 223 atoms): 983 to 12,799 s each on 60 vCPUs (AMD EPYC, Intel Xeon).", "rev-vdW-DF2 single point of a molecule in the DFT code, with a search for lower electronic states (45 atoms): 51 s on 16 vCPUs (AMD EPYC).", "optB88-vdW single point of a molecule in the DFT code, with a search for lower electronic states (45 atoms): 54 s on 16 vCPUs (AMD EPYC).", "rev-vdW-DF2 single point, with a search for lower electronic states, 13 runs (216 to 223 atoms): 498 to 3,287 s each on 32 vCPUs (AMD EPYC, Intel Xeon).", "optB88-vdW single point, with a search for lower electronic states, 14 runs (216 to 223 atoms): 509 to 1,777 s each on 32 vCPUs (AMD EPYC, Intel Xeon).", "a run of the DFT code that needed more memory, 3 runs (216 to 223 atoms): 1,743 to 2,210 s each on 60 vCPUs (AMD EPYC, Intel Xeon)."]}